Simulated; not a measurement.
{"formula": "Hf3N4", "space_group": "I-43d", "property": "electric field gradients and quadrupole couplings", "method": {"name": "r²SCAN", "program": "dft", "known_error": "In our tests on 74 crystals, 83 quadrupole couplings of various elements lay typically 10% from the measured ones, and within 25% four times in five, though small ones can be far off."}, "notes": ["The gradients are for atoms at rest. Vzz is the tensor's principal value of largest size. A coupling is the size of eQVzz/h, for the isotope's tabulated quadrupole moment Q (Stone, IAEA, INDC(NDS)-0833, 2021).", "Spin–orbit coupling is left out, which can move the gradients at and beside Hf. In our tests it moved some heavy elements' by next to nothing, and Bi's in Bi₂Se₃ by over half.", "The remaining notes are on the crystal's structure and ground state.", "The measured crystal that matches it was made under high pressure, and may be only metastable at normal pressure.", "A real form can lie above another if it is made at high pressure or temperature. DFT can also misrank two forms, as r²SCAN puts rutile above anatase, and hcp Co above bcc.", "The gap in r²SCAN is typically 20 to 30% too narrow, by our tests.", "With spin–orbit coupling a gap in r²SCAN is usually too narrow, so it needn't be nearer the real one than the gap without."], "caution": "The crystal's structure or ground state is in some doubt; see the notes after the results.", "values": {"sites": {"Hf": {"Vzz_1e21_V_per_m2": 31.6, "asymmetry": 0.0, "isotope": "177Hf", "quadrupole_coupling_size_MHz": 2574, "highest_NQR_line_MHz": 552}, "N": {"Vzz_1e21_V_per_m2": 0.94, "asymmetry": 0.0, "Vzz_axis": "along ⟨111⟩", "isotope": "14N", "quadrupole_coupling_size_MHz": 0.464, "highest_NQR_line_MHz": 0.348}}}, "structure": {"cell": {"a": 6.707}, "sites": [["Hf", "12a", 0.375, 0, 0.25], ["N", "16c", 0.065, 0.065, 0.065]], "relaxed_in": "r²SCAN", "starting_structure": "a measured one from the Crystallography Open Database"}, "ground_state": {"method": "r²SCAN", "program": "dft", "energy_above_hull_meV_per_atom": 87, "magnetic_order": "none"}, "notes_on_the_results": {"notes": ["By Löwdin's projections, N's p orbital along the axis of Vzz holds 1.40 electrons, and the two across it 1.43 each on average. These counts move charge from anions to cations, so they compare only between sites with like neighbours, and to about 0.03 electron. So small an imbalance says little about the gradient.", "The remaining notes are on the crystal's structure and ground state.", "The crystal lies 87 meV per atom above another structure of this formula, one from OQMD in space group C2/m."]}, "run_times": {"this_property": ["r²SCAN single point with electric field gradients (14 atoms, 7×7×7 k-mesh): 15 s on 4 vCPUs (Intel Xeon).", "r²SCAN single point (14 atoms, 7×7×7 k-mesh): 20 s on 4 vCPUs (Intel Xeon).", "Together these used 2.3 vCPU-minutes."]}}